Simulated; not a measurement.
{"formula": "CuAsS", "space_group": "Pnma", "property": "dilute substitutional solute", "of": {"solute": "Si"}, "method": {"name": "r²SCAN supercell, relaxed in a fixed cell and corrected for its strain", "program": "dft", "known_error": "In pure non-magnetic metals, plain r²SCAN missed 22 measured heats of solution by 0.13 eV on average and up to 0.5, 32 changes of volume by 0.6 Å³ and up to 3.8, with transition metals' the worst, and 18 bindings with a vacancy by 0.07 eV and up to 0.2, and all three heats at saturation were 0.3 to 0.7 eV too high; no compound was checked."}, "notes": ["One atom of Si took the place of one of As or S or Cu in a supercell of 48 atoms that repeats every 9.3 Å, and the atoms were relaxed in the fixed cell. Each of three unlike sites was calculated.", "The remaining notes are on the crystal's structure and ground state.", "r²SCAN puts Cu's and Ag's filled d levels too high, so such a compound's gap is typically 0.6 to 1.1 eV too narrow, and can close."], "caution": "Some of these results are doubtful; see the notes after them.", "values": {"replaces": "As", "heat_of_solution_from_its_element_eV": -0.34, "chemical_potential_of_the_replaced_atom_for_that_heat_from_its_element_eV": -0.06, "heat_of_solution_at_saturation_eV": 1.19, "change_of_volume_Å3_per_solute_atom": -4.6}, "structure": {"cell": {"a": 11.34, "b": 3.77, "c": 5.41}, "sites": [["Cu", "4c", 0.1741, 0.25, 0.0672], ["As", "4c", 0.0134, 0.25, 0.3487], ["S", "4c", 0.3318, 0.25, 0.3273]], "relaxed_in": "r²SCAN", "starting_structure": "a measured one from the Crystallography Open Database"}, "ground_state": {"method": "r²SCAN", "program": "dft", "energy_above_hull_meV_per_atom": 0, "magnetic_order": "none"}, "notes_on_the_results": {"notes": ["Its heat of solution on As is −0.34 eV, counted from Si (space group Fd-3m), so dissolving it gives off heat. That is for the growth of the host that favours the solute most, with a chemical potential, counted from the element at 0 K, of −0.06 eV for As, in equilibrium with elemental Cu and solid Cu₉As₄S₁₂ (structure by analogy). The heat would be 1.41 eV on S and 2.15 eV on Cu, in the growth that favours each. So those differences needn't be site preferences. The Si prefers the site of As to that of S by 1.80 eV where the host is grown poorest in As, the site of As to that of S by 1.70 eV where it is poorest in S, and the site of As to that of S by 1.84 eV where it is poorest in Cu. At saturation the heat on As is 1.19 eV, with chemical potentials, counted from the elements at 0 K, of −1.48 eV for Si and −0.01 eV for As, in equilibrium with elemental Cu, solid CuAs₁₀ (structure by analogy) and solid Cu₃SiS₄ from Alexandria. That heat depends on how stable solid CuAs₁₀ and solid Cu₃SiS₄ really are, for which only a predicted structure was used. The higher the heat at saturation, the less dissolves.", "With the Si on As, relaxing moves the nearest atoms: 1 S by 0.03 Å inwards; 1 Cu by 0.13 Å inwards; 2 As by 0.08 Å inwards. The Si ends 0.04 Å off the site, and as nearest neighbours has 1 S at 2.19 Å, 1 Cu at 2.25 Å and 2 As at 2.45 Å. By the cell's stress and the host's bulk modulus, each atom of Si would shrink the crystal by 4.6 Å³, or 24% of a mean atom's volume. This state has no moments, and no run started with one on the solute.", "On S the Si would change the volume by +2.1 Å³, and has 3 Cu at 2.29 Å and 1 As at 2.33 Å. On Cu it would change the volume by +9.3 Å³, and has 3 S at 2.09 to 2.23 Å and 1 As at 2.43 Å.", "No site between the atoms was calculated. Each cell was relaxed again after the Si had been pushed 0.3 Å off its place, so that no symmetry could hold it. That lowered the cell's energy by 0.11 eV for the lone Si on Cu, and the results above are for that form. A lower form may still have been missed. Zero-point motion and the entropy of vibrations are left out.", "Only the neutral solute was calculated. The host's bands only touch or overlap slightly, so the real crystal may have a gap, and a charged solute may then cost less."]}, "run_times": {"this_property": ["Choice of a supercell: 2 s on 16 vCPUs (Intel Xeon).", "r²SCAN single point (12 atoms, 720 k-points): 18 s on 16 vCPUs (AMD EPYC).", "r²SCAN single point, 10 runs: from 13 s (12 atoms, 720 k-points) to 7.8 min (48 atoms, 180 k-points, spin-polarised) on 16 vCPUs (AMD EPYC), summing to 19 min.", "r²SCAN relaxation in a fixed cell, 11 runs (48 atoms, 16 k-points): from 31 s (5 steps) to 2.3 min (spin-polarised, 7 steps) on 16 vCPUs (AMD EPYC), summing to 12 min.", "Together these used 8.4 vCPU-hours.", "Its runs, timed or not, include those on the perfect crystal, but not any shared ones behind its elements' energies and its competing phases."]}}